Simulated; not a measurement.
{"formula": "ZnInGaTe2Se2", "space_group": "P1", "property": "Seebeck coefficient against doping and temperature", "of": {"carriers": "holes"}, "method": {"name": "Boltzmann equation at a constant relaxation time, on r²SCAN's bands with spin–orbit coupling and without rVV10", "program": "The DFT code and BoltzTraP2 26.3.1", "known_error": "In our only tests with gaps over 1 eV in r²SCAN, on three oxides and TiCoSb, whose gaps reach 2.2 eV, it fell short of all 14 measured coefficients, typically by a third."}, "notes": ["BoltzTraP2 interpolated the bands from 497 k-points that symmetry leaves distinct, and misses further points near the edges by about 1 meV.", "Each mass is that of one parabolic band with as many holes and the same conductivity or Seebeck coefficient.", "The values without an axis are for grains of all orientations side by side. In so low a symmetry the axes are the conductivity's principal ones, which are found anew at each doping and temperature.", "While one sign of carrier conducts, the coefficient depends on how the relaxation time changes with energy, and not on its length. The second set of values has scattering in proportion to the density of states, which in doped crystals missed measurements by more, nearly always falling short, and sometimes had the wrong sign.", "Doping only moves the Fermi level in the static crystal's bands, which is crude at 10²¹ per cm³. Phonon drag and polarons are left out, and whether the crystal can be so doped or so heated isn't calculated.", "The remaining notes are on the crystal's structure and ground state.", "The gap in r²SCAN+rVV10 is typically 20 to 30% too narrow, by our tests.", "With spin–orbit coupling a gap in r²SCAN+rVV10 is usually too narrow, so it needn't be nearer the real one than the gap without."], "structure": {"cell": {"a": 5.882, "b": 5.954, "c": 7.055, "alpha": 113.91, "beta": 114.61, "gamma": 89.97}, "sites": [["Zn", "1a", 0, 0, 0], ["In", "1a", 0.5017, 0.4669, 0.0059], ["Ga", "1a", 0.7282, 0.2311, 0.5031], ["Te", "1a", 0.1091, 0.6143, 0.7198], ["Te", "1a", 0.9141, 0.8721, 0.2844], ["Se", "1a", 0.364, 0.3589, 0.2714], ["Se", "1a", 0.6174, 0.0844, 0.7354]], "relaxed_in": "r²SCAN+rVV10", "starting_structure": "a calculated one from the Open Quantum Materials Database"}, "values": {"net_doping_per_cm3": [1e+18, 1e+19, 1e+20, 1e+21], "seebeck_coefficient_microvolt_per_K": {"300 K": [453, 266, 127, 51], "600 K": [598, 402, 224, 96], "900 K": [677, 480, 290, 131]}, "seebeck_coefficient_with_scattering_by_density_of_states_microvolt_per_K": {"300 K": [348, 163, 45, 12], "600 K": [480, 285, 117, 27], "900 K": [558, 365, 180, 50]}, "seebeck_coefficient_by_axis_microvolt_per_K": {"best conducting": {"300 K": [453, 265, 122, 45], "600 K": [588, 392, 213, 89], "900 K": [665, 468, 278, 124]}, "second": {"300 K": [448, 264, 138, 56], "600 K": [611, 416, 239, 99], "900 K": [688, 491, 300, 131]}, "third": {"300 K": [470, 284, 150, 73], "600 K": [645, 449, 272, 124], "900 K": [725, 528, 335, 155]}}, "conductivity_over_relaxation_time_1e18_per_ohm_m_s": {"300 K": [0.053, 0.5, 3.9, 27], "600 K": [0.037, 0.37, 3.4, 25], "900 K": [0.03, 0.29, 2.8, 22]}, "conductivity_over_relaxation_time_by_axis_1e18_per_ohm_m_s": {"best conducting": {"300 K": [0.12, 1.1, 8.5, 49], "600 K": [0.078, 0.77, 6.9, 46], "900 K": [0.059, 0.58, 5.5, 41]}, "second": {"300 K": [0.032, 0.3, 2.3, 20], "600 K": [0.023, 0.23, 2.2, 18], "900 K": [0.02, 0.2, 1.9, 16]}, "third": {"300 K": [0.011, 0.11, 0.94, 12], "600 K": [0.01, 0.1, 1.0, 11], "900 K": [0.01, 0.1, 1.0, 10]}}, "undoped_seebeck_coefficient_microvolt_per_K": {"900 K": -508}, "undoped_seebeck_coefficient_with_scattering_by_density_of_states_microvolt_per_K": {"900 K": -763}, "undoped_seebeck_coefficient_by_axis_microvolt_per_K": {"best conducting": {"900 K": -352}, "second": {"900 K": -651}, "third": {"900 K": -600}}, "undoped_conductivity_over_relaxation_time_1e18_per_ohm_m_s": {"900 K": 0.00089}, "undoped_conductivity_over_relaxation_time_by_axis_1e18_per_ohm_m_s": {"best conducting": {"900 K": 0.0012}, "second": {"900 K": 0.00091}, "third": {"900 K": 0.00059}}, "undoped_carriers_of_each_sign_per_cm3": {"900 K": 6000000000000000.0}, "fermi_level_below_the_valence_band_top_eV": {"300 K": [-0.07, 0.0, 0.08, 0.26], "600 K": [-0.21, -0.09, 0.04, 0.24], "900 K": [-0.4, -0.22, -0.03, 0.21]}, "conductivity_mass_in_electron_masses": {"300 K": [0.53, 0.56, 0.72, 1.0], "600 K": [0.76, 0.77, 0.84, 1.1], "900 K": [0.95, 0.96, 1.0, 1.3]}, "seebeck_mass_in_electron_masses": {"300 K": [0.73, 0.78, 1.0, 1.7], "600 K": [1.1, 1.1, 1.3, 1.7], "900 K": [1.4, 1.4, 1.5, 1.7]}, "highest_power_factor_over_relaxation_time_1e10_W_per_m_K2_s": {"300 K": 7.6, "600 K": 24, "900 K": 39}, "doping_at_that_power_factor_per_cm3": {"300 K": 6e+20, "600 K": 7e+20, "900 K": 8e+20}, "seebeck_coefficient_at_that_power_factor_microvolt_per_K": {"300 K": 67, "600 K": 114, "900 K": 147}, "with_a_coefficient_of_at_least_100_microvolt_per_K": {"highest_power_factor_over_relaxation_time_1e10_W_per_m_K2_s": {"300 K": 6.9}, "doping_at_that_power_factor_per_cm3": {"300 K": 2e+20}, "seebeck_coefficient_at_that_power_factor_microvolt_per_K": {"300 K": 101}}, "gap_of_these_bands_eV": 1.39}, "ground_state": {"method": "r²SCAN+rVV10", "program": "dft", "energy_above_hull_meV_per_atom": 28, "magnetic_order": "none"}, "notes_on_the_results": {"notes": ["The bands have a gap of 1.39 eV, against a gap of 1.55 eV without spin–orbit coupling.", "Within 0.3 eV of their top, the valence bands have maxima at Γ (one valley) and at Γ (one valley, 0.17 eV lower).", "The undoped values hang on the gap, and the coefficient above all on the assumption that electrons and holes have the same relaxation time. At 900 K they hold only for a perfect crystal, since a real one's defects can outnumber so few carriers. At 300 and 600 K the gap is too wide for the sums to give them.", "The highest power factor is sought among the dopings of 10¹⁷ to 10²¹ per cm³ that give the coefficient the carriers' own sign, and leave the Fermi level within 0.5 eV of the gap. At 300 K its coefficient is under 100 μV/K in size, so the carriers' own conduction of heat would leave a poor thermoelectric."]}, "run_times": {"this_property": ["r²SCAN single point (7 atoms, 4×4×4 k-mesh): 13 s on 4 vCPUs (AMD EPYC).", "r²SCAN single point (7 atoms, 240 k-points): 14 s on 16 vCPUs (AMD EPYC).", "r²SCAN single point with band energies (7 atoms, 4×4×4 k-mesh, bands at 196 k-points): 16 s on 16 vCPUs (AMD EPYC).", "r²SCAN single point with band energies (7 atoms, 4×4×4 k-mesh, bands at 7 k-points): 11 s on 4 vCPUs (AMD EPYC).", "r²SCAN+SOC single point with band energies, 3 runs (7 atoms, 4×4×4 k-mesh): from 24 s (bands at 154 k-points) to 58 s (bands at 257 k-points) on 16 vCPUs, summing to 2.1 min.", "BoltzTraP2, band interpolation and Boltzmann transport (7 atoms, 12 bands, 497 irreducible k-points): 12 s on 4 vCPUs (Intel Xeon).", "BoltzTraP2, band interpolation and search for valleys (7 atoms, 12 bands, 497 irreducible k-points): 8 s on 4 vCPUs (Intel Xeon).", "Together these used 44 vCPU-minutes."]}}